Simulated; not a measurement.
{"formula": "BaCeO3", "space_group": "Imma", "property": "spin–orbit splittings at the band edges", "method": {"name": "r²SCAN with spin–orbit coupling", "program": "dft", "known_error": "In our tests on 11 semiconductors with no atom heavier than tellurium, r²SCAN's split-off energies were typically 5% under the measured ones (in Carrier and Wei, arXiv:cond-mat/0403409), while its gaps are usually too narrow, and its spin splittings have had only one test against measurement (Sakano et al., arXiv:1205.3005)."}, "notes": ["The bands, and so the gap, were made self-consistent with spin–orbit coupling, with no atom moved.", "The crystal has an inversion, which with time reversal keeps every level twofold, so no band's spins are split.", "The remaining notes are on the crystal's structure and ground state.", "The gap in r²SCAN is typically 20 to 30% too narrow, by our tests."], "structure": {"cell": {"a": 6.221, "b": 8.777, "c": 6.284}, "sites": [["Ba", "4e", 0, 0.25, 0.4902], ["Ce", "4a", 0, 0, 0], ["O", "4e", 0, 0.25, 0.9162], ["O", "8g", 0.25, 0.0472, 0.25]], "relaxed_in": "r²SCAN", "starting_structure": "a calculated one from the Materials Project"}, "values": {"r²SCAN_gap_without_the_coupling_eV": 2.5, "r²SCAN_gap_with_the_coupling_eV": 2.27, "valence_top_at": "Γ", "conduction_bottom_at": "Γ", "valence_split_off_energy_eV": 0.49, "valence_spin_splitting_meV": 0, "valence_spin_splitting_coefficient_α_eV_Å": 0, "conduction_spin_splitting_meV": 0, "conduction_spin_splitting_coefficient_α_eV_Å": 0}, "measured": ["Measured on BaCeO3 (Pnma): optical gap 4.1 eV (at an unstated temperature, by optical absorption spectroscopy).", "Measured on BaCeO3 (Pnma): optical gap 3.1 eV (powder, onset of absorption edge, air-annealed, optical transmission)."], "ground_state": {"method": "r²SCAN", "program": "dft", "energy_above_hull_meV_per_atom": 0, "magnetic_order": "none"}, "notes_on_the_results": {"notes": ["Without the coupling, the valence edge at Γ has three levels within 157 meV. With it, the second pair of levels there lies 114 meV lower than the first, and the third 555 meV lower. That fits one threefold level which the crystal field has split, with a split-off energy of 485 meV, though the levels' orbitals weren't examined.", "Without the coupling, the conduction edge isn't a threefold level that lies clear of the other bands, so it gets no split-off energy."]}, "run_times": {"this_property": ["r²SCAN+SOC single point with band energies (10 atoms, 4×4×4 k-mesh, with a search for the band edges over many further k-points): 37 s on 16 vCPUs (AMD EPYC)."]}}